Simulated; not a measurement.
{"formula": "CuInZrTe2S", "space_group": "Cmcm", "property": "refractive index and optical absorption", "method": {"name": "r²SCAN by independent particles, moved to HSE06's gap, without excitons, local fields, phonons or spin–orbit coupling", "program": "dft"}, "notes": ["Optical spectrum by independent particles, in the DFT code with r²SCAN, without excitons, local fields, phonons or spin–orbit coupling. Every transition is moved up by 0.31 eV, which makes the least direct gap 0.38 eV, as in HSE06. That is also its band gap.", "The remaining notes are on the crystal's structure and ground state.", "r²SCAN puts Cu's and Ag's filled d levels too high, so such a compound's gap is typically 0.6 to 1.1 eV too narrow, and can close."], "caution": "Some of these results are doubtful; see the notes after them.", "structure": {"cell": {"a": 3.958, "b": 15.061, "c": 10.078}, "sites": [["Cu", "4c", 0, 0.4739, 0.25], ["In", "4c", 0, 0.7184, 0.25], ["Zr", "4a", 0, 0, 0], ["Te", "8f", 0, 0.3625, 0.054], ["S", "4c", 0, 0.0551, 0.25]], "relaxed_in": "r²SCAN", "starting_structure": "a calculated one from the Open Quantum Materials Database"}, "values": {"refractive_index_at_589_nm": null, "onset_of_direct_absorption_at_1_per_μm_eV": null}, "ground_state": {"method": "r²SCAN", "program": "dft", "energy_above_hull_meV_per_atom": 96, "magnetic_order": "none"}, "notes_on_the_results": {"notes": ["The unshifted direct gap is under 0.15 eV. The dipoles grow as one over that gap, and a shift doesn't shrink them, so the absorption near the edge can be far too high. So none of the figures in these notes is given as a value.", "The transition across r²SCAN's least direct gap, at Γ, is forbidden or nearly so: its Kane energy 2|p|²/m is under 0.01 eV. The first one at that point whose mean Kane energy is 1 eV or more lies 0.22 eV higher.", "Averaged over polarisations, absorption reaches 1 per μm (10⁴ cm⁻¹) at 0.55 eV, which is 0.17 eV above the band gap of 0.38 eV, and 10 per μm at 0.75 eV. At 589 nm (2.10 eV) it is 40 per μm.", "Some polarisation reaches 1 per μm at 0.45 eV, and at 0.65 eV all of them do, a spread of 0.21 eV. By axis, it is first reached at 0.53 eV along a, 0.65 eV along b and 0.45 eV along c.", "Up to 7 eV, the mean ε₂, smoothed by 0.1 eV, has peaks of 20 at 0.9 eV and 16 at 2.3 eV.", "With the ions held, the mean permittivity is 21.15 in the static limit, for a long-wave index of 4.60 and a birefringence of 1.141. At 589 nm the mean refractive index is 4.20 (3.78 along a, 4.09 along b and 4.70 along c), with a birefringence of 0.914. That photon's energy lies above the direct gap, so the index there is the real part of a complex one, and can change fast with the wavelength. The mean index doesn't rise from 656 nm to 486, where it is 4.74 and 3.54, so it has no Abbe number.", "Sunlight (AM1.5G) offers 67.2 mA/cm² above the band gap of 0.38 eV, of which a film 500 nm thick on a mirror, with no reflection at its front, absorbs 65.1. With only the radiative loss of a perfect absorber with that gap, the film's efficiency would be 8.2%.", "The shift exceeds the gap that it corrects, so the strength of the absorption near the edge is uncertain. If p, d or f levels of Te form a band edge, spin–orbit coupling mixes them, which can brighten a weak or forbidden transition, though not one that parity forbids, and can shrink the spread between polarisations."], "on_the_method": {"known_error": "Our tests don't cover a spectrum that fails its checks."}}, "run_times": {"this_property": ["HSE06 single point with band energies, 3 runs (12 atoms, 81 k-points): from 44 s (bands at 6 k-points) to 54 s (bands at 5 k-points) on 16 vCPUs (AMD EPYC), summing to 2.4 min.", "HSE06 single point (12 atoms, 81 k-points): 34 s on 16 vCPUs (AMD EPYC).", "r²SCAN single point with independent-particle optics (12 atoms, 270 k-points, 147 bands, k·p interpolation between the k-points): 3.9 min on 4 vCPUs (AMD EPYC).", "r²SCAN single point with independent-particle optics (12 atoms, 270 k-points, 1 k-point for the optics, 26 empty bands): 97 s on 4 vCPUs (AMD EPYC).", "Together these used 70 vCPU-minutes."]}}